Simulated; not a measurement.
{"formula": "K2PuHfSe4", "space_group": "P2/m", "property": "relaxed structure and formation energy", "method": {"name": "r²SCAN+rVV10", "program": "dft", "known_error": "On compounds of Pa to Cm in our tests, with or without rVV10, it missed over 50 measured formation enthalpies by 0.07 to 0.08 eV per atom and 147 volumes by 2.2% on average."}, "notes": ["A learned potential took the relaxation's first steps, and DFT finished it. No distortion of lower symmetry was looked for, except any that an order of spins or orbitals brings, so the crystal may be unstable against one.", "The values with spin–orbit coupling rest on a further run, with no atom moved and the spins started along c. All the others leave it out. With Pa to Cm we haven't tested the coupling's effect on the formation energy against measurement, and it can differ much between functionals and between programs.", "The hull is built from a list of measured and predicted phases of these elements, in the same method. Most of those were relaxed by a learned potential and then loosely by DFT, which in a few left the potential's cell as it was.", "In our tests the cohesive energies of 22 transition metals missed by 0.4 eV per atom on average, and a compound carries its elements' errors in proportion.", "In our tests the cohesive energies of Th to Cm missed by up to 1 eV per atom.", "The density takes Pu's mass number as 244.", "The states at the Fermi level are averaged over about 0.1 eV.", "A label such as K1 counts that element's sites, in the structure's order.", "Our list of phases has no other structure of this formula, so none was compared.", "A partly filled 5f shell has several states in r²SCAN, and a calculation can end in one that is up to 0.1 eV per atom above the lowest, with another gap and another ranking of the magnetic orders. In our tests, r²SCAN's volumes for metals with moments on plutonium ran from 6% too small to 10% too large.", "The moments on plutonium are the spins alone, without the orbital moment, which opposes the spin and is usually as large or larger. The real moments on plutonium, and their order, may be quite different, and in many such metals they vanish. With five 5f electrons plutonium's real moment is about 1 μB at most, and with six it is zero, so a larger spin here doesn't mean a larger real moment.", "Plutonium has no stable isotope, so this crystal is radioactive.", "DFT can miss strong correlation in the 5f bands of plutonium, so the real states at the Fermi level may be quite different.", "r²SCAN+rVV10 can give a metal moments that are too large, or that the real one lacks, and can choose the wrong order."], "structure": {"cell": {"a": 7.182, "b": 4.049, "c": 7.894, "beta": 106.89}, "sites": [["K", "1a", 0, 0, 0], ["K", "1e", 0.5, 0.5, 0], ["Pu", "1f", 0, 0.5, 0.5], ["Hf", "1g", 0.5, 0, 0.5], ["Se", "2m", 0.2605, 0, 0.709], ["Se", "2n", 0.2857, 0.5, 0.2987]], "relaxed_in": "r²SCAN+rVV10", "before_relaxation": {"source": "a calculated one from the Alexandria database", "space_group": "P2/m", "cell": {"a": 7.145, "b": 4.082, "c": 8.039, "beta": 106.84}, "sites": [["K", "1a", 0, 0, 0], ["K", "1e", 0.5, 0.5, 0], ["Pu", "1f", 0, 0.5, 0.5], ["Hf", "1g", 0.5, 0, 0.5], ["Se", "2m", 0.2561, 0, 0.7053], ["Se", "2n", 0.285, 0.5, 0.3007]]}}, "values": {"formation_energy_eV_per_atom": -1.65, "energy_above_hull_meV_per_atom": 30, "cohesive_energy_eV_per_atom": 4.53, "band_gap_eV": 0.0, "states_at_fermi_level_per_eV_per_atom": 0.51, "unenhanced_sommerfeld_coefficient_mJ_per_K2_per_mol_of_atoms": 1.21, "density_g_per_cm3": 6.17, "volume_Å3_per_atom": 27.46, "magnetic_order": "ferromagnetic", "kind_of_order_is_decided_in_this_method": true, "net_moment_μB_per_formula_unit": 5.75, "formation_energy_with_spin_orbit_eV_per_atom": -1.632, "band_gap_with_spin_orbit_eV": 0.0, "states_at_fermi_level_with_spin_orbit_per_eV_per_atom": 0.61, "dimensions_of_bonding": 3, "is_polar": false, "nearest_neighbours_Å": {"Hf–Se": 2.71, "Pu–Se": 2.92, "K–Se": 3.17}, "neighbours": {"K1": "6 Se (4 at 3.33 and 2 at 3.36 Å) [KSe₆ octahedron, angles 75 to 105°]", "K2": "6 Se at 3.17 Å [KSe₆ octahedron, angles 75 to 105°]", "Pu": "6 Se (4 at 2.92 and 2 at 2.94 Å) [PuSe₆ octahedron, angles 83 to 97°]", "Hf": "6 Se (2 at 2.71 and 4 at 2.75 Å) [HfSe₆ octahedron, angles 85 to 95°]", "Se1": "1 Hf at 2.71 Å, 2 Pu at 2.92 Å and 3 K (2 at 3.17 and 1 at 3.36 Å)", "Se2": "2 Hf at 2.75 Å, 1 Pu at 2.94 Å and 3 K (1 at 3.17 and 2 at 3.33 Å)"}, "lowest_mixture_of_other_formulas": [{"formula": "KPuSe2", "space_group": "R-3m", "share_of_atoms": 0.5, "formation_energy_eV_per_atom": -1.837, "structure_is_from": "Alexandria"}, {"formula": "K2HfSe3", "space_group": "C2/m", "share_of_atoms": 0.375, "formation_energy_eV_per_atom": -1.57, "structure_is_from": "OQMD"}, {"formula": "HfSe", "space_group": "P-6m2", "share_of_atoms": 0.125, "formation_energy_eV_per_atom": -1.375, "structure_is_by_analogy": true}], "energy_above_that_mixture_meV_per_atom": 30}, "notes_on_the_results": {"notes": ["Through its 6 Se, Pu shares edges with 2 Pu and 4 Hf. Through its 6 Se, Hf shares edges with 4 Pu and 2 Hf. That count leaves out K.", "The formation energy is relative to bcc K, distorted δ-Pu (not its usual form, antiferromagnetic in r²SCAN+rVV10, unlike the real metal), hcp Hf and trigonal Se."]}, "run_times": {"relaxation_and_ground_state": ["The learned potential PET-OMat, first guess at the structure, which DFT may not use (8 atoms): 7 s on 4 vCPUs (AMD EPYC).", "r²SCAN+rVV10 single point (8 atoms, 48 k-points, spin-polarised): 2.7 min on 4 vCPUs (AMD EPYC).", "r²SCAN+rVV10 single point, 18 runs (spin-polarised): from 17 s (8 atoms, 240 k-points, light settings) to 14 min (8 atoms, 448 k-points) on 16 vCPUs, summing to 39 min.", "r²SCAN+rVV10 relaxation, 2 runs (spin-polarised): 4.5 min (16 atoms, 224 k-points, 4 steps) and 5.1 min (8 atoms, 168 k-points, 6 steps) on 16 vCPUs.", "r²SCAN+rVV10 single point with band energies (8 atoms, 448 k-points, bands at 281 k-points, spin-polarised): 13 min on 16 vCPUs (Intel Xeon).", "r²SCAN+rVV10 single point with density of states (8 atoms, 96 k-points, 768-point k-mesh for the density of states, spin-polarised): 29 s on 16 vCPUs (AMD EPYC).", "r²SCAN+rVV10+SOC single point with density of states (8 atoms, 96 k-points, 768-point k-mesh for the density of states): 4.0 min on 16 vCPUs (AMD EPYC).", "Together these used 18 vCPU-hours."]}}